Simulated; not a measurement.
{"formula": "Ca5Ta4O15", "space_group": "P-3m1", "property": "relaxed structure and formation energy", "method": {"name": "r²SCAN", "program": "dft", "known_error": "On oxides and halides in our tests, it missed measured formation enthalpies by 0.07 eV per atom and volumes by 1% on average. Its competing phases and elements may have used any of our builds. Put on one zero, their energies agreed within 0.13 meV per atom in nine of ten, but about one magnetic run in fifty ended in another state."}, "notes": ["A learned potential took the relaxation's first steps, and DFT finished it. No distortion of lower symmetry was looked for, except any that an order of spins or orbitals brings, so the crystal may be unstable against one.", "The values with spin–orbit coupling rest on a further run, with no atom moved. All the others leave it out.", "The hull is built from a list of measured and predicted phases of these elements, in the same method. Most of those were relaxed by a learned potential and then loosely by DFT, which in a few left the potential's cell as it was.", "In our tests the cohesive energies of 22 transition metals missed by 0.4 eV per atom on average, and a compound carries its elements' errors in proportion.", "A label such as Ca1 counts that element's sites, in the structure's order.", "The formation energy is relative to fcc Ca, bcc Ta and O₂ molecules.", "The relaxed crystal is itself among the listed phases, one from the Materials Project.", "In a wide-gap oxide of Ti, V, Nb, Ta, Mo or W, the gap in r²SCAN is typically 0 to 15% below the measured edge of absorption, by our tests.", "With spin–orbit coupling a gap in r²SCAN is usually too narrow, so it needn't be nearer the real one than the gap without."], "values": {"formation_energy_eV_per_atom": -3.242, "energy_above_hull_meV_per_atom": 90, "cohesive_energy_eV_per_atom": 6.78, "band_gap_eV": 3.6, "gap_is_direct": false, "least_direct_gap_eV": 3.66, "density_g_per_cm3": 6.33, "volume_Å3_per_atom": 12.72, "magnetic_order": "none", "formation_energy_with_spin_orbit_eV_per_atom": -3.24, "band_gap_with_spin_orbit_eV": 3.48, "least_direct_gap_with_spin_orbit_eV": 3.53, "dimensions_of_bonding": 3, "is_polar": false, "nearest_neighbours_Å": {"Ta–O": 1.87, "Ca–O": 2.32}, "neighbours": {"Ca1": "12 O (6 at 2.70 and 6 at 2.79 Å) [CaO₁₂ cuboctahedron]", "Ca2": "12 O (3 at 2.35, 6 at 2.83 and 3 at 3.15 Å) [CaO₁₂ cuboctahedron]", "Ca3": "9 O (3 at 2.32 and 6 at 2.87 Å) [3 more O at 3.37 Å]", "Ta1": "6 O (3 at 1.87 and 3 at 2.11 Å) [TaO₆ octahedron, uneven bonds, angles 80 to 101°]", "Ta2": "6 O (3 at 1.94 and 3 at 2.00 Å) [TaO₆ octahedron, angles 88 to 95°]", "O1": "2 Ta at 2.00 Å (180° apart) and 4 Ca (2 at 2.79 and 2 at 3.15 Å)", "O2": "2 Ta at 1.94 and 2.11 Å (170° apart) and 3 Ca (1 at 2.70 and 2 at 2.83 Å)", "O3": "1 Ta at 1.87 Å and 4 Ca (1 at 2.32, 1 at 2.35 and 2 at 2.87 Å)"}, "shortest_distances_of_other_pairs_Å": {"Ca–Ta": 3.35, "Ca–Ca": 3.39}, "lowest_mixture_of_other_formulas": [{"formula": "Ca2Ta2O7", "space_group": "P2_1", "share_of_atoms": 0.688, "formation_energy_eV_per_atom": -3.328, "structure_is_by_analogy": true}, {"formula": "Ca4Ta2O9", "space_group": "P2_1/c", "share_of_atoms": 0.312, "formation_energy_eV_per_atom": -3.342, "structure_is_from": "the Materials Project"}], "energy_above_that_mixture_meV_per_atom": 90}, "structure": {"cell": {"a": 5.575, "c": 11.34}, "sites": [["Ca", "1a", 0, 0, 0], ["Ca", "2d", "1/3", "2/3", 0.2385], ["Ca", "2d", "1/3", "2/3", 0.5463], ["Ta", "2c", 0, 0, 0.319], ["Ta", "2d", "1/3", "2/3", 0.8951], ["O", "3e", 0.5, 0, 0], ["O", "6i", 0.1625, 0.8375, 0.8058], ["O", "6i", 0.1723, 0.8277, 0.3941]], "relaxed_in": "r²SCAN", "before_relaxation": {"source": "a calculated one from the Materials Project", "space_group": "P-3m1", "cell": {"a": 5.633, "c": 11.502}, "sites": [["Ca", "1a", 0, 0, 0], ["Ca", "2d", "1/3", "2/3", 0.2387], ["Ca", "2d", "1/3", "2/3", 0.5403], ["Ta", "2c", 0, 0, 0.3151], ["Ta", "2d", "1/3", "2/3", 0.8964], ["O", "3e", 0.5, 0, 0], ["O", "6i", 0.1623, 0.8377, 0.8074], ["O", "6i", 0.1718, 0.8282, 0.3922]]}}, "notes_on_the_results": {"notes": ["Through its 12 O, Ca1 shares faces with 6 Ca and 8 Ta, and corners with 6 Ca. Through its 12 O, Ca2 shares faces with 4 Ca and 7 Ta, edges with 3 Ca, and corners with 9 Ca. Through its 9 O, Ca3 shares faces with 4 Ca, edges with 3 Ca and 3 Ta, and corners with 6 Ca and 3 Ta. Through its 6 O, Ta1 shares faces with 4 Ca, edges with 3 Ca, and corners with 3 Ca and 3 Ta (Ta–O–Ta 170°). Through its 6 O, Ta2 shares faces with 7 Ca, and corners with 6 Ta (Ta–O–Ta 170 to 180°).", "Another structure of this formula, one built by analogy with a form of Sr₅Ta₄O₁₅, in space group P-3c1, lies 88 meV per atom below the crystal. That structure has a formation energy of −3.330 eV per atom and 12.4 Å³ per atom, and is listed with 48 atoms in its primitive cell. On its own mesh of k-points, that structure's gap is 4.2 eV in r²SCAN.", "No moments survive from a start with parallel spins.", "The band gap is indirect, from A to Γ. At their nearest, the two edges' k-points lie 0.28 Å⁻¹ apart. The least direct gap lies at Γ."]}, "run_times": {"relaxation_and_ground_state": ["The learned potential PET-MAD, first guess at the structure, which DFT may not use (24 atoms): 12 s on 4 vCPUs (AMD EPYC).", "r²SCAN single point, 2 runs (24 atoms, 36 k-points): 11 s and 14 s (spin-polarised) on 4 vCPUs (AMD EPYC).", "r²SCAN single point (24 atoms, 196 k-points): 12 s on 16 vCPUs (AMD EPYC).", "r²SCAN relaxation (24 atoms, 36 k-points, 7 steps): 10 s on 16 vCPUs (AMD EPYC).", "r²SCAN single point with band energies (24 atoms, 36 k-points, bands at 51 k-points): 11 s on 16 vCPUs (AMD EPYC).", "r²SCAN single point with band energies (24 atoms, 36 k-points, bands at 14 k-points): 13 s on 4 vCPUs (AMD EPYC).", "r²SCAN+SOC single point with band energies, 2 runs (24 atoms, 36 k-points): 18 s (bands at 10 k-points) and 19 s (with a search for the band edges over many further k-points) on 16 vCPUs (AMD EPYC).", "Together these used 22 vCPU-minutes."]}}